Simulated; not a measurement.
{"formula": "Na3AlBr6", "space_group": "Cmc2_1", "property": "relaxed structure and formation energy", "method": {"name": "r²SCAN+rVV10", "program": "dft"}, "notes": ["The hull is built from a list of measured and predicted phases of these elements, in the same method. Most of those were relaxed by a learned potential and then loosely by DFT, which in a few left the potential's cell as it was.", "A label such as Na1 counts that element's sites, in the structure's order.", "The formation energy is relative to bcc Na, fcc Al and solid Br₂.", "Our list of phases has no other structure of this formula, so none was compared.", "The gap of a halide in r²SCAN+rVV10 is typically 25 to 35% too narrow, by our tests."], "caution": "Some of these results are doubtful; see the notes after them.", "values": {"formation_energy_eV_per_atom": -1.526, "energy_above_hull_meV_per_atom": 74, "cohesive_energy_eV_per_atom": 3.13, "band_gap_eV": 3.76, "gap_is_direct": true, "least_direct_gap_eV": 3.76, "density_g_per_cm3": 3.17, "volume_Å3_per_atom": 30.1, "magnetic_order": "none", "dimensions_of_bonding": 3, "is_polar": true, "nearest_neighbours_Å": {"Al–Br": 2.3, "Na–Br": 2.79}, "neighbours": {"Na1": "6 Br (2 at 2.85, 2 at 2.91 and 2 at 3.25 Å) [NaBr₆ trigonal prism]", "Na2": "7 Br at 2.79 to 3.73 Å", "Al": "4 Br (1 at 2.30, 2 at 2.32 and 1 at 2.33 Å) [AlBr₄ tetrahedron, angles 104 to 114°]", "Br1": "1 Al at 2.30 Å and 2 Na at 3.45 Å", "Br2": "1 Al at 2.33 Å and 4 Na (2 at 3.06 and 2 at 3.73 Å)", "Br3": "1 Al at 2.32 Å and 3 Na (1 at 2.98, 1 at 3.25 and 1 at 3.32 Å)", "Br4": "4 Na at 2.79 to 2.91 Å"}, "shortest_distances_of_other_pairs_Å": {"Na–Na": 3.85}, "lowest_mixture_of_other_formulas": [{"formula": "NaAlBr4", "space_group": "Pnma", "share_of_atoms": 0.6, "formation_energy_eV_per_atom": -1.466, "structure_is_from": "the Materials Project"}, {"formula": "NaBr", "space_group": "Fm-3m", "share_of_atoms": 0.4, "formation_energy_eV_per_atom": -1.8, "structure_is_from": "the Materials Project"}], "energy_above_that_mixture_meV_per_atom": 74}, "structure": {"cell": {"a": 11.686, "b": 14.802, "c": 6.959}, "sites": [["Na", "4a", 0, 0.0556, 0], ["Na", "8b", 0.2095, 0.4066, 0.1287], ["Al", "4a", 0, 0.2993, 0.7339], ["Br", "4a", 0, 0.3049, 0.4038], ["Br", "4a", 0, 0.4424, 0.8749], ["Br", "8b", 0.1567, 0.2249, 0.8631], ["Br", "8b", 0.1696, 0.0517, 0.2945]], "relaxed_in": "r²SCAN+rVV10", "before_relaxation": {"source": "a calculated one from the Alexandria database", "space_group": "Cmc2_1", "cell": {"a": 12.07, "b": 15.67, "c": 7.673}, "sites": [["Na", "4a", 0, 0.0536, 0], ["Na", "8b", 0.2383, 0.3962, 0.0728], ["Al", "4a", 0, 0.3001, 0.7819], ["Br", "4a", 0, 0.3145, 0.4847], ["Br", "4a", 0, 0.4286, 0.9385], ["Br", "8b", 0.157, 0.2247, 0.8777], ["Br", "8b", 0.1661, 0.0295, 0.2725]]}}, "notes_on_the_results": {"notes": ["DFT reaches this structure both by itself and after a learned potential has taken the relaxation's first steps. No distortion of lower symmetry was looked for, except any that an order of spins or orbitals brings, so the crystal may be unstable against one.", "The crystal's relaxation moved far from the starting structure.", "Through its 6 Br, Na1 shares edges with 6 Na and 1 Al, and corners with 4 Na (Na–Br–Na 125 to 161°). Through its 7 Br, Na2 shares a face with 1 Na, edges with 4 Na and 1 Al, and corners with 6 Na and 3 Al. Through its 4 Br, Al shares edges with 3 Na, and corners with 6 Na.", "No moments survive from a start with parallel spins.", "The band gap is direct, at Γ."], "on_the_method": {"known_error": "On compounds with a large volume per atom in our tests, it missed measured formation enthalpies by 0.06 eV per atom and volumes by 1.7% on average. Its competing phases and elements may have used any of our builds. Put on one zero, their energies agreed within 0.13 meV per atom in nine of ten, but about one magnetic run in fifty ended in another state."}}, "run_times": {"relaxation_and_ground_state": ["The learned potential PET-MAD, first guess at the structure, which DFT may not use (20 atoms): 10 s on 4 vCPUs (Intel Xeon).", "r²SCAN+rVV10 single point, 3 runs (20 atoms): from 13 s to 42 s (both of those: 3×3×3 k-mesh, spin-polarised) on 16 vCPUs (Intel Xeon), summing to 69 s.", "r²SCAN+rVV10 relaxation, 4 runs (20 atoms): from 6 s (16 k-points, 2 steps) to 12 s (8 k-points, 8 steps) on 16 vCPUs, summing to 37 s.", "r²SCAN+rVV10 single point with band energies (20 atoms, 16 k-points, bands at 46 k-points): 19 s on 16 vCPUs (Intel Xeon).", "r²SCAN+rVV10 single point with band energies (20 atoms, 16 k-points, bands at 4 k-points): 9 s on 4 vCPUs (AMD EPYC).", "Together these used 35 vCPU-minutes."]}}